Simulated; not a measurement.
{"formula": "KIBr6", "space_group": "P1", "property": "refractive index and optical absorption", "method": {"name": "r²SCAN+rVV10 by independent particles, moved to HSE06's gap, without excitons, local fields, phonons or spin–orbit coupling", "program": "dft", "known_error": "In our tests on 54 crystals with direct gaps over 1.2 eV, it missed the refractive index measured below the gap by 3% on average, while Abbe numbers were about a quarter too high, and absorption near the edge was often only half the measured."}, "notes": ["Local fields, which are strong in a molecule or a molecular ion, would lower the index most along its bonds, and can halve the birefringence. If p, d or f levels of I form a band edge, spin–orbit coupling mixes them, which can brighten a weak or forbidden transition, though not one that parity forbids, and can shrink the spread between polarisations.", "The onsets share the error of HSE06's gap. In our tests on 150 semiconductors to which it gave 1 to 4 eV, HSE06 missed the measured gap by 0.3 eV on average, and was up to about 1 eV too narrow in ionic ones.", "Coordinates of k are in the reciprocal axes of the conventional cell.", "The remaining notes are on the crystal's structure and ground state.", "The gap of a halide in r²SCAN+rVV10 is typically 25 to 35% too narrow, by our tests."], "caution": "Some of these results are doubtful; see the notes after them.", "values": {"refractive_index_at_long_wavelengths": 2.29, "electronic_permittivity": 5.23, "refractive_index_at_589_nm": 2.55, "refractive_index_at_589_nm_by_polarisation": {"at 23° from a": 2.41, "at 46° from c": 2.55, "at 20° from b": 2.69}, "birefringence_at_long_wavelengths": 0.214, "birefringence_at_589_nm": 0.285, "abbe_number": null, "onset_of_direct_absorption_at_1_per_μm_eV": 2.7, "onset_above_band_gap_eV": 0.4, "onset_of_direct_absorption_at_10_per_μm_eV": 3.06, "direct_absorption_at_589_nm_per_μm": 0, "efficiency_of_an_ideal_solar_cell_0.5_μm_thick_by_direct_absorption_percent": 8.4}, "structure": {"cell": {"a": 5.174, "b": 6.771, "c": 8.821, "alpha": 114.02, "beta": 90.37, "gamma": 98.01}, "sites": [["K", "1a", 0, 0, 0], ["I", "1a", 1.2782, 0.661, 0.298], ["Br", "1a", 0.4082, 0.68, 0.0017], ["Br", "1a", 0.5506, 0.323, 0.2327], ["Br", "1a", 0.5677, 0.0423, 0.7338], ["Br", "1a", 0.9281, 0.3335, 0.8319], ["Br", "1a", 0.9965, 0.9815, 0.3641], ["Br", "1a", 1.1556, 0.6355, 0.5833]], "relaxed_in": "r²SCAN+rVV10", "starting_structure": "a calculated one from the Open Quantum Materials Database"}, "ground_state": {"method": "r²SCAN+rVV10", "program": "dft", "energy_above_hull_meV_per_atom": 28, "magnetic_order": "none"}, "notes_on_the_results": {"notes": ["Every transition is moved up by 0.73 eV, which makes the least direct gap 2.37 eV, as in HSE06. The band gap in HSE06 is 2.30 eV, and without phonons nothing is absorbed between the two.", "The transition across r²SCAN+rVV10's least direct gap, at the zone-boundary point k = (0.5, 0, −0.5), is forbidden or nearly so: its Kane energy 2|p|²/m is under 0.01 eV. The first transition at that point whose mean Kane energy is 1 eV or more lies 0.68 eV higher.", "Direct absorption that is under 1 per μm, but can still matter in a thick piece, begins at the least direct gap of 2.37 eV.", "Some polarisation reaches 1 per μm at 2.62 eV, and at 2.79 eV all of them do, a spread of 0.17 eV. The first polarisation lies at 35° from c and the last at 35° from a, 77° apart.", "Up to 9 eV, the mean ε₂, smoothed by 0.1 eV, has peaks of 12 at 3.8 eV and 1.6 at 7.8 eV.", "The mean index rises by 0.3054 from 656 to 486 nm, for an Abbe number of 5.1, which doesn't count, since the crystal absorbs at or near those wavelengths.", "Sunlight (AM1.5G) offers 9.0 mA/cm² above the band gap of 2.30 eV, of which a film 500 nm thick on a mirror, with no reflection at its front, absorbs 4.6 by direct transitions. With only the radiative loss of a perfect absorber with that gap, a film's efficiency would be 8.4%.", "Spin–orbit coupling, which is left out, narrows the least direct gap by 0.06 eV, and may move the onsets by as much.", "The remaining notes are on the crystal's structure and ground state.", "The crystal's relaxation moved far from the starting structure.", "Started from a learned potential's guess instead, DFT relaxes the crystal into another form, with space group P1 and 35.88 Å³ per atom, which is 5 meV per atom lower.", "Another structure of this formula, one built by analogy with a form of KAuBr₆, in space group P-1, lies 21 meV per atom below the crystal."]}, "run_times": {"this_property": ["HSE06 single point with band energies (8 atoms, 45 k-points, bands at 8 k-points): 40 s on 16 vCPUs (Intel Xeon).", "r²SCAN+rVV10 single point with independent-particle optics (8 atoms, 60 k-points, 30-point k-mesh for the optics, 82 bands, k·p interpolation between the k-points): 66 s on 4 vCPUs (Intel Xeon).", "r²SCAN+rVV10 single point with independent-particle optics (8 atoms, 60 k-points, 1 k-point for the optics, 17 empty bands): 62 s on 4 vCPUs (Intel Xeon).", "Together these used 19 vCPU-minutes."]}}